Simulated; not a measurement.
{"formula": "Ba3HfV2O9", "space_group": "C2", "property": "lattice thermal conductivity", "of": {"temperature_K": 300}, "method": {"name": "the phonons' Boltzmann equation with three-phonon, four-phonon and isotope scattering but none by spins, and wave-like tunnelling between branches, on forces from r²SCAN+U", "program": "The DFT code, phono3py 4.13 and FourPhonon 1.3, with our own scripts for the force constants", "known_error": "In our test of r²SCAN near 300 K on 44 crystals that are bonded in three dimensions, it lay typically 13% above single crystals' measured values and 50% above polycrystals', and one in ten was off by a factor of 2. None of those was a metal or a magnet, or held hydrogen."}, "notes": ["The crystal is taken as perfectly ordered, and any mixing of its elements on one kind of site, as in a solid solution, would usually lower the conductivity, and greatly if their masses differ widely.", "The conductivity is a mean over directions, for the perfect lattice as it is at 0 K, whether or not that survives to this temperature.", "The force constants were fitted to the forces in 70 randomly displaced supercells, with Born charges found by perturbation theory with PBEsol+U, on the crystal as relaxed in that, with a U of 2.4 eV on V.", "The forces are those of the antiferromagnetic state that was calculated, at 0 K. Heat that the spins carry is left out, and so is their scattering of phonons. That scattering would lower the lattice's part, above all where the spins are disordered. In our test at 300 K, MnF₂, MnO and MnTe, and NiO and Fe₂O₃ with a U, came out at 0.7 to 1.4 times their measured conductivities, but Cr₂O₃ at 3.4 times.", "The strongest bonds set the cubic forces' share, which says little of a loosely held atom.", "The carriers' medians are weighted by the heat that each mode carries, and that of the free path needn't be the product of the other two. These medians follow whichever modes still carry the heat, so more scattering can raise them.", "Branches are counted from the lowest at each wavevector.", "The phonons' mesh has 490 wavevectors, and a listed mode's share of the heat is that of all its equivalent wavevectors together. The modes nearest Γ also stand for the longer waves that the mesh misses, so their shares, and those of the lowest frequencies, depend on the mesh.", "Tunnelling between branches is in the conductivity, and is left out of the shares of the heat and of the medians.", "An element's sites are numbered in the order in which the structure lists them.", "The heat capacity and the diffusivity too are the vibrations' alone.", "Wavevectors q are in the reciprocal axes of the conventional cell.", "The values leave out spin–orbit coupling.", "The remaining notes are on the crystal's structure and ground state.", "r²SCAN+U can choose the wrong magnetic order, or give one to a crystal that really has none.", "A U can give moments to a compound with one d electron that really has none, as it does the metal SrVO₃, and VO₂, whose ions really pair.", "With a U, an order of the d orbitals can distort a crystal far more than it really does."], "caution": "The crystal's structure or ground state is in some doubt; see the notes after the results.", "values": {"conductivity_W_per_m_K": 5.0, "conductivity_by_axis_W_per_m_K": {"a": 5.0, "b": 5.1, "c": 5.0}, "principal_conductivities_W_per_m_K": [4.8, 5.1, 5.1], "isotopically_pure_conductivity_W_per_m_K": 5.0, "conductivity_in_100_nm_grains_W_per_m_K": 3.5, "conductivity_by_axis_within_one_100_nm_grain_W_per_m_K": {"a": 3.5, "b": 3.4, "c": 3.5}, "frequency_below_which_heat_is_carried_in_100_nm_grains_cm-1": {"50%": 74, "90%": 252}, "percent_of_heat_by_the_lowest_three_branches_in_100_nm_grains": 67, "lattice_thermal_diffusivity_mm2_per_s": 2.0, "isochoric_heat_capacity_MJ_per_m3_K": 2.55, "heat_carriers": {"median_free_path_nm": 41, "median_speed_km_per_s": 3.0, "median_lifetime_ps": 12, "percent_of_heat_capacity_that_carries_half_the_heat": 0.6}, "frequency_below_which_heat_is_carried_cm-1": {"50%": 63, "90%": 205}, "percent_of_heat_by_frequency_cm-1": {"0 to 50": 34, "50 to 100": 45, "100 to 150": 7, "150 to 200": 4, "200 to 250": 4, "250 to 300": 2, "over 300": 4}, "percent_of_heat_by_branch": {"1": 23, "2": 32, "3": 23, "4": 2, "5": 1, "6": 1, "7 to 45": 18}, "modes_that_carry_the_most_heat": [{"branch": 3, "at": "q = (0, 0, 1/7)", "equivalent_wavevectors": 2, "frequency_cm-1": 42, "speed_km_per_s": 6.0, "lifetime_ps": 32, "percent_of_heat": 3.6}, {"branch": 2, "at": "q = (0, 1/7, 0)", "equivalent_wavevectors": 2, "frequency_cm-1": 32, "speed_km_per_s": 3.6, "lifetime_ps": 59, "percent_of_heat": 3.3}, {"branch": 3, "at": "q = (0, 1/7, 0)", "equivalent_wavevectors": 2, "frequency_cm-1": 51, "speed_km_per_s": 5.8, "lifetime_ps": 22, "percent_of_heat": 3.1}, {"branch": 3, "at": "q = (1/5, 1/7, 0)", "equivalent_wavevectors": 4, "frequency_cm-1": 65, "speed_km_per_s": 5.6, "lifetime_ps": 14, "percent_of_heat": 2.7}, {"branch": 2, "at": "q = (0, 1/7, 1/7)", "equivalent_wavevectors": 4, "frequency_cm-1": 41, "speed_km_per_s": 3.5, "lifetime_ps": 33, "percent_of_heat": 2.5}, {"branch": 3, "at": "q = (0, 1/7, 1/7)", "equivalent_wavevectors": 4, "frequency_cm-1": 63, "speed_km_per_s": 5.4, "lifetime_ps": 13, "percent_of_heat": 2.5}, {"branch": 3, "at": "q = (1/5, 0, 0)", "equivalent_wavevectors": 2, "frequency_cm-1": 41, "speed_km_per_s": 6.0, "lifetime_ps": 21, "percent_of_heat": 2.3}, {"branch": 2, "at": "q = (1/5, 1/7, 0)", "equivalent_wavevectors": 4, "frequency_cm-1": 39, "speed_km_per_s": 3.4, "lifetime_ps": 24, "percent_of_heat": 1.7}], "heat_capacity_weighted_anharmonic_linewidth_percent_of_frequency": 2.2, "cubic_forces_at_classical_thermal_displacements_percent_of_harmonic": 14, "four_phonon_percent_of_heat_carrying_phonons_scattering": 3, "tunnelling_percent_of_conductivity": 10}, "structure": {"cell": {"a": 9.93, "b": 5.694, "c": 7.002, "beta": 90.55}, "sites": [["Ba", "2a", 0, 0, 0], ["Ba", "4c", 0.1668, 0.4994, 0.328], ["Hf", "2b", 0, 0.998, 0.5], ["V", "4c", 0.1633, 0.49, 0.8342], ["O", "2a", 0, 0.5068, 0], ["O", "4c", 0.0836, 0.2579, 0.6727], ["O", "4c", 0.0883, 0.7419, 0.6778], ["O", "4c", 0.171, 0.9999, 0.3314], ["O", "4c", 0.2457, 0.2853, 0.9914]], "relaxed_in": "r²SCAN+U (U = 1 eV on V)", "starting_structure": "a calculated one from the Alexandria database"}, "ground_state": {"method": "r²SCAN+U", "program": "dft", "energy_above_hull_meV_per_atom": 50, "magnetic_order": "antiferromagnetic"}, "notes_on_the_results": {"notes": ["The direction of the lowest principal value lies 44° from the normal to a and b.", "The conductivity would be 3% higher without four-phonon scattering, and unchanged in the relaxation-time approximation.", "Our own correction for the longest sound waves, which phono3py's mesh samples poorly, gives 15% of the conductivity.", "The grains' walls are taken to scatter every phonon. The conductivity in grains includes 0.49 W/(m K) of tunnelling, which was calculated again with the walls' scattering added to the modes' widths. The values by axis within one grain include tunnelling.", "Tunnelling isn't calculated again for the mean values without four-phonon scattering and with one isotope of each element, but is held at 0.48 W/(m K).", "By the fitted force constants, the lowest optical mode at Γ is 106 cm⁻¹, moving the atoms mostly along c, with 95% of its kinetic energy on Ba (95% on Ba2); and the lowest mode of the waves that double the cell, at q = (0, 0, 1/2), is 63 cm⁻¹, moving the atoms mostly along b, with 52% of its kinetic energy on Ba (49% on Ba2) and 31% on Hf. A mode can be low because its atoms are heavy, so these shares needn't show which atom is held most loosely.", "A separate calculation of its harmonic spectrum, by frozen waves, found no imaginary mode at its own wavevectors.", "The remaining notes are on the crystal's structure and ground state.", "The crystal's relaxation began in space group P-3m1 with 15 atoms in the primitive cell, and didn't keep that symmetry.", "The lowest calculated mixture of competing phases rests on the fitted energy of V, with which that metal's compounds are usually off by 0.1 eV for each of its atoms, and seldom by over 0.3. Alloys and other metal-rich compounds of V are left out in r²SCAN+U, and one of them might lower the mixture."]}, "run_times": {"this_property": ["Drawing of randomly displaced supercells: 3 s on 4 vCPUs (AMD EPYC).", "r²SCAN+U single point, 74 runs (spin-polarised): from 42 s (120 atoms, 3 k-points) to 13 min (150 atoms, 6 k-points) on 16 vCPUs, summing to 2.6 h.", "PBEsol+U single point, 2 runs (30 atoms, 24 k-points, spin-polarised): 62 to 63 s each on 4 vCPUs (Intel Xeon).", "PBEsol+U single point, 2 runs (30 atoms, spin-polarised): 85 s (108 k-points) and 2.0 min (192 k-points) on 16 vCPUs (Intel Xeon).", "PBEsol+U search for the lowest filling of the orbitals (30 atoms, 9 k-points, spin-polarised, light settings): 2.7 min on 4 vCPUs (Intel Xeon).", "PBEsol+U relaxation, 2 runs (30 atoms, spin-polarised): 19 s (45 k-points, 2 steps) and 42 s (24 k-points, 8 steps) on 16 vCPUs.", "PBEsol+U single point with band energies, 3 runs (30 atoms, 108 k-points, spin-polarised): from 41 s (bands at 29 k-points) to 2.5 min (bands at 106 k-points) on 16 vCPUs, summing to 3.9 min.", "PBEsol+U DFPT permittivity and Born charges with their ground state (30 atoms, 72 k-points, further k-points of its own for the field's response, spin-polarised): 6.7 min on 16 vCPUs (Intel Xeon).", "phono3py and FourPhonon, phonon Boltzmann transport with three-phonon scattering and randomly sampled four-phonon processes, after a fit of force constants to given forces (15 atoms, 490 three-phonon q-points): 9.6 min on 16 vCPUs (AMD EPYC).", "Together these used 49 vCPU-hours."]}}